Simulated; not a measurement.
{"formula": "LaPtZn2Ga", "space_group": "Imm2", "property": "plasma frequency and Fermi velocity", "method": {"name": "r²SCAN", "program": "The DFT code and BoltzTraP2 26.3.1", "known_error": "In our tests on 28 metals, its plasma frequencies missed the measured ones by 13% in the median and were mostly too high, most of all in the magnets Fe and FeSn, at 1.7 and 2.6 times the measured."}, "notes": ["BoltzTraP2 interpolated the bands from 331 irreducible k-points. The sums over the Fermi surface are at 300 K, without spin–orbit coupling. The plasma frequency is Drude's, unscreened. All electrons are taken to have one mean free path λ, which isn't calculated. Correlations that make electrons heavier are left out."], "structure": {"cell": {"a": 4.265, "b": 4.292, "c": 10.696}, "sites": [["La", "2a", 0, 0, 0], ["Pt", "2a", 0, 0, 0.3838], ["Zn", "2a", 0, 0, 0.6187], ["Zn", "2b", 0, 0.5, 0.2499], ["Ga", "2b", 0, 0.5, 0.7531]], "relaxed_in": "r²SCAN", "starting_structure": "a calculated one from the Alexandria database"}, "values": {"plasma_frequency_eV": 5.13, "rms_fermi_velocity_1e5_m_per_s": 5.53, "resistivity_times_mean_free_path_1e-16_ohm_m2": 11.0, "lowest_plasma_frequency_eV": 3.99, "highest_plasma_frequency_eV": 5.65, "resistivity_times_mean_free_path_along_best_axis_1e-16_ohm_m2": 9.02, "resistivity_times_mean_free_path_along_worst_axis_1e-16_ohm_m2": 19.3}, "ground_state": {"method": "r²SCAN", "program": "dft", "energy_above_hull_meV_per_atom": 52, "magnetic_order": "none"}, "notes_on_the_results": {"notes": ["The plasma frequency is 5.65 eV along a, 5.57 along b and 3.99 along c, with a root mean square of 5.13. On their own k-mesh, these sums have 0.64 states per eV and atom at the Fermi level.", "The resistivity times λ is 9.02 × 10⁻¹⁶ Ω m² along a, 9.08 along b and 19.3 along c, with a harmonic mean of 11.0."]}, "run_times": {"this_property": ["r²SCAN single point with band energies, 3 runs (5 atoms, 480 k-points): from 18 s (bands at 152 k-points) to 35 s (bands at 320 k-points) on 4 vCPUs (AMD EPYC), summing to 76 s.", "BoltzTraP2, band interpolation and Boltzmann transport, 2 runs (5 atoms, 5 bands): 8 s (152 irreducible k-points) and 8 s (331 irreducible k-points) on 4 vCPUs (AMD EPYC).", "Together these used 6.1 vCPU-minutes."]}}